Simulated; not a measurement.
{"formula": "CaBi6O4(PO4)4", "space_group": "P-1", "property": "band gap", "method": {"name": "HSE06, without phonons or spin–orbit coupling, but for the values that name the coupling", "program": "dft", "known_error": "In our tests on 56 compounds of Tl, Pb or Bi, HSE06 without spin–orbit coupling missed the measured gap by 0.5 eV on average, and was usually too wide."}, "notes": ["HSE06's band edges were sought on its k-mesh, at points where the ground state's bands lie at or near their edges, and where its own levels pointed to a narrower gap. So a place that symmetry doesn't fix is usually taken from those bands, and is only rough.", "The change that spin–orbit coupling makes to the gap is from HSE06 made self-consistent with it.", "In our tests on 16 gaps under 4 eV, HSE06 with the coupling was 0.2 eV narrower than measured on average, and it can be 1 eV narrower in an ionic crystal.", "Coordinates of k are in the reciprocal axes of the conventional cell."], "structure": {"cell": {"a": 6.913, "b": 7.587, "c": 9.232, "alpha": 107.04, "beta": 93.77, "gamma": 112.47}, "sites": [["Ca", "1a", 0, 0, 0], ["Bi", "2i", 0.1895, 0.6973, 0.6748], ["Bi", "2i", 0.3372, 0.1327, 0.5123], ["Bi", "2i", 0.4315, 0.788, 0.0823], ["P", "2i", 0.0513, 0.2665, 0.7621], ["P", "2i", 0.3391, 0.3893, 0.2522], ["O", "2i", 0.0542, 0.7967, 0.4095], ["O", "2i", 0.1104, 0.8298, 0.146], ["O", "2i", 0.1205, 0.2432, 0.2692], ["O", "2i", 0.1491, 0.5008, 0.834], ["O", "2i", 0.225, 0.1846, 0.7603], ["O", "2i", 0.3192, 0.9079, 0.9015], ["O", "2i", 0.3446, 0.3136, 0.0794], ["O", "2i", 0.3589, 0.6086, 0.3078], ["O", "2i", 0.4472, 0.9713, 0.6349], ["O", "2i", 0.4798, 0.6212, 0.6483]], "relaxed_in": "r²SCAN", "starting_structure": "a measured one from the Crystallography Open Database"}, "values": {"band_gap_eV": 4.94, "gap_type": "indirect", "valence_top_at": "near k = (0.14, −0.51, 0.03)", "conduction_bottom_at": "near k = (−0.25, 0.15, 0.05)", "least_direct_gap_eV": 4.98, "least_direct_gap_at": "near k = (−0.23, 0.14, 0.08)", "band_gap_with_spin_orbit_eV": 4.4, "least_direct_gap_with_spin_orbit_eV": 4.46}, "ground_state": {"method": "r²SCAN", "program": "dft", "energy_above_hull_meV_per_atom": 0, "band_gap_eV": 4.16, "band_gap_with_spin_orbit_eV": 3.61, "magnetic_order": "none"}, "run_times": {"this_property": ["HSE06 single point with band energies, 2 runs (31 atoms): 28 s (12 k-points, bands at 5 k-points) and 38 s (18 k-points, bands at 6 k-points) on 16 vCPUs (AMD EPYC).", "HSE06+SOC single point with band energies (31 atoms, 12 k-points, bands at 5 k-points): 3.4 min on 32 vCPUs (AMD EPYC).", "Together these used 2.1 vCPU-hours."]}}